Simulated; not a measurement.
{"formula": "Zr2IrPt", "space_group": "Amm2", "property": "Bader charges", "method": {"name": "r²SCAN, with Bader's analysis of the density", "program": "our DFT code", "known_error": "In our tests on over 100 crystals, our DFT code's and VASP's mean charges of an element differed by 0.01 e in the median, and by about 0.3 e at most, in perchlorates, where our DFT code's match a calculation with all the electrons."}, "notes": ["A Bader charge is not an oxidation state: in a salt it's usually smaller, and in an alloy it also counts how the atoms share the space.", "Our own script averages the atoms' charges, and gives any maximum of the density on a bond between two like atoms of a non-metal or metalloid to those atoms.", "Electrons between the atoms, as in an electride, count as an atom's unless the density has a maximum there.", "The values leave out spin–orbit coupling."], "values": {"mean_charges_e": {"Zr": 1.75, "Ir": -1.78, "Pt": -1.73}, "mean_basin_volumes_Å3": {"Zr": 13.2, "Ir": 24.5, "Pt": 24.1}}, "structure": {"cell": {"a": 4.315, "b": 3.372, "c": 10.308}, "sites": [["Zr", "2a", 0, 0, 0], ["Zr", "2b", 0.5, 0, 0.2847], ["Ir", "2a", 0, 0, 0.7381], ["Pt", "2b", 0.5, 0, 0.5532]], "relaxed_in": "r²SCAN", "starting_structure": "a calculated one from the Alexandria database"}, "ground_state": {"method": "r²SCAN", "program": "our DFT code", "energy_above_hull_meV_per_atom": 11, "magnetic_order": "none"}, "run_times": {"this_property": ["Our DFT code, r²SCAN single point with Bader charges (4 atoms, 3,000 k-points): 93 s on 4 vCPUs (Intel Xeon)."]}}